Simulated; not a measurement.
{"reaction": "Ni(CO)3(NCMe) → Ni(CO)3 + MeCN", "what": "Loss of NCMe from (acetonitrile)tricarbonylnickel as a neutral molecule, in the gas", "ligands": {"CO": "carbonyl", "NCMe": "acetonitrile"}, "about": "Each species is calculated as one uncharged molecule in vacuum, in its lowest form found, whatever its form in a real solid, liquid or vapour. Molecules are chosen to fill series, and some have never been made.", "series": ["Loss of L from Ni(CO)3L as a neutral molecule, in the gas"], "method": {"program": "The DFT code, in Gaussian basis sets, with all electrons and scalar relativity (X2C).", "structures": "Shapes, conformers and spins were searched with the learned potential OrbMol-v2. The lowest few of each spin were then relaxed in PBE0-D3(BJ), which also gave the harmonic vibrations. That used x2c-TZVPPall on C and H, and the energies' basis on other atoms.", "energies": "Single points on those structures, each with a search for lower electronic states, in x2c-TZVPPall (quadruple zeta from K on) with added diffuse functions, and with no counterpoise correction. Open shells are unrestricted, and so is a singlet where that lowers it. Each species has the spin that is lowest in ωB97M-V, which is the main method. ωB97M(2) is a double hybrid.", "CCSD(T)": "On restricted Hartree–Fock orbitals, in x2c-TZVPPall, plus MP2's change on going to x2c-QZVPPall with added diffuse functions. Hf to Hg instead have cc-pwCVTZ-PP and cc-pwCVQZ-PP, with core potentials. The valence is correlated, with any shells just under it, and the rest is frozen. It isn't extrapolated to a complete basis.", "thermal_terms": "An ideal gas at 1 bar, of rigid rotors with PBE0-D3(BJ)'s unscaled harmonic vibrations. The entropy of modes under about 100 cm⁻¹ is damped by Grimme's formula. Only one conformer counts, so entropies and free energies of floppy molecules are rough. All the methods share these terms, and the spin–orbit shift.", "charges_and_bond_orders": "Intrinsic charges and spin populations come from the DFT code's own form of intrinsic atomic orbitals, and bond orders are Wiberg–Mayer indices in similar orbitals.", "spin_orbit_coupling": "Only degenerate radicals' first-order lowering is counted, from their PBE0 orbitals, or for a free atom from the DFT code's built-in PBE atom."}, "check_against_measurements": "On 25 measured binding enthalpies of neutral ligands (mostly CO on transition metals, and amines and ethers on group 13), ωB97M-V is off by a mean of 13 kJ/mol (12%), and misses the marks that were set beforehand. Its changes between like molecules are 52% off, and 23 of the 27 clear ones have the right sign. The other methods' mean errors are PBE0-D3(BJ) 14% (a miss), r²SCAN-D4 17% (a miss), ωB97M(2) 27% (a miss), CCSD(T) 9.9% on 18. CCSD(T)'s leaves out 2 cases with a free Cu atom or opposed spins, withheld by a rule made after this check showed that such values can be far off.", "check_of_the_search": "Of 139 random reactions that were searched again, with 2.5 times the effort and other random starts, 0 of 263 species and 2 of 32 saddles came out over 4 kJ/mol lower. The largest fall in a barrier was 41 kJ/mol (13%). The reaction enthalpies moved by a mean of 0.1 kJ/mol (0.04%). That leaves out 1 whose repeat hadn't ended.", "doubts": ["Some of these results are doubtful; see the notes after them."], "products_less_reactants": {"enthalpy_at_298_K_kJ_per_mol": {"ωB97M-V": 48.5, "PBE0-D3(BJ)": 58.3, "r²SCAN-D4": 80.0, "ωB97M(2)": 107.9, "CCSD(T)": 74.6}, "agreement": "The 5 values agree on its sign. They span 59 kJ/mol, or 122% of ωB97M-V's.", "its_parts_kJ_per_mol": {"ωB97M-V electronic energy": 54.3, "spin–orbit shift": 0.0, "PBE0-D3(BJ) zero-point energy": -5.0, "heating to 298 K": -0.9}, "PBE0-D3(BJ)_entropy_at_298_K_J_per_mol_K": 137, "ωB97M-V_Gibbs_energy_at_1_bar_kJ_per_mol": {"298 K": 8, "500 K": -22, "700 K": -52}, "D3(BJ)_dispersion's_part_of_PBE0's_value_kJ_per_mol": 8.7}, "the_broken_bond_in_PBE0-D3(BJ)": {"ligand": "NCMe", "distances_Å": {"Ni–N": 1.955}, "bond_order": 0.23, "relaxed_force_constant_N_per_m": 104, "ligand's_intrinsic_charge_e": 0.03, "ligand's_Bader_charge_e": 0.01, "electronic_energy_to_part_the_unrelaxed_fragments_kJ_per_mol": 95, "their_relaxation_afterwards_kJ_per_mol": {"the rest": -31, "the ligand": 0}}, "repeat_with_ωB97M-V's_structures": {"reaction": {"enthalpy_at_298_K_kJ_per_mol": {"ωB97M-V": 49.2, "PBE0-D3(BJ)": 57.5, "r²SCAN-D4": 78.2, "ωB97M(2)": 105.7}, "change_from_the_first_kJ_per_mol": {"ωB97M-V electronic energy": 0.7, "zero-point energy": 0.1}}}, "ceilings_on_the_rate": {"method": "A rough ceiling, as no path was searched: the equilibrium constant, times the rate at which the two products would rejoin if every collision of hard spheres 5 Å across did so, and at most kT/h. A barrier to rejoining, a change of spin or the need to line up makes the real rate lower, perhaps by powers of ten. It's the forward rate alone, in the high-pressure limit, so a small molecule at a reactor's pressure can be far slower, and a surface far faster. The rates aren't checked against measurements, and an error of 10 kJ/mol changes one 8-fold at 300 °C. The methods share their entropies, whose error can be tenfold too, and isn't in the spread.", "200 °C": {"log10_of_the_rate_per_s": {"ωB97M-V": 11.9, "PBE0-D3(BJ)": 10.8, "r²SCAN-D4": 8.4, "ωB97M(2)": 5.3, "CCSD(T)": 9.0}, "spread_across_methods_in_powers_of_ten": 6.6, "in_ωB97M-V": {"set_by": "the products' parting", "ΔH_kJ_per_mol": 46, "log10_of_the_prefactor_of_exp(−ΔH/RT)_per_s": 17.0}}, "300 °C": {"log10_of_the_rate_per_s": {"ωB97M-V": 12.8, "PBE0-D3(BJ)": 11.9, "r²SCAN-D4": 10.0, "ωB97M(2)": 7.4, "CCSD(T)": 10.5}, "spread_across_methods_in_powers_of_ten": 5.4, "in_ωB97M-V": {"set_by": "the products' parting", "ΔH_kJ_per_mol": 45, "log10_of_the_prefactor_of_exp(−ΔH/RT)_per_s": 16.9}}, "400 °C": {"log10_of_the_rate_per_s": {"ωB97M-V": 13.1, "PBE0-D3(BJ)": 12.7, "r²SCAN-D4": 11.1, "ωB97M(2)": 8.9, "CCSD(T)": 11.5}, "spread_across_methods_in_powers_of_ten": 4.3, "at the cap that kT/h sets": ["ωB97M-V"]}}, "species": [{"species": "Ni(CO)3(NCMe)", "name": "(acetonitrile)tricarbonylnickel", "formula": "C5H3NNiO3", "spin": "singlet", "starts_relaxed": {"by the learned potential": 32, "by DFT, until clearly higher": 1}, "in_PBE0-D3(BJ)": {"bonds_to_the_centre": [{"ligand": "CO", "count": 3, "distances_Å": {"Ni–C": 1.787}, "bond_order": 0.69, "relaxed_force_constant_N_per_m": 235, "ligand's_intrinsic_charge_e": -0.23}, {"ligand": "NCMe", "count": 1, "distances_Å": {"Ni–N": 1.955}, "bond_order": 0.23, "relaxed_force_constant_N_per_m": 104, "ligand's_intrinsic_charge_e": 0.03}], "angles_degrees": {"C–Ni–C": [111], "C–Ni–N": [108]}, "centre's_charge_e": {"intrinsic": 0.66, "Bader": 0.54}, "dipole_moment_D": 6.87, "highest_filled_level_eV": -6.47, "orbital_gap_eV": 5.64, "zero_point_energy_kJ_per_mol": 186.3, "entropy_at_298_K_J_per_mol_K": 462, "strongest_harmonic_infrared_bands_[cm⁻¹,km/mol]": [[424, 13], [469, 99], [1461, 24], [2105, 2409], [2174, 283]], "atoms_Å": "Ni 0.000 0.000 0.000; C -1.656 0.651 0.169; O -2.679 1.135 0.283; C 0.972 0.327 1.464; O 1.583 0.605 2.382; C 0.801 0.649 -1.459; O 1.305 1.129 -2.360; C -0.322 -4.510 -0.478; C -0.218 -3.077 -0.326; N -0.136 -1.940 -0.205; H 0.194 -5.010 0.342; H -1.370 -4.810 -0.472; H 0.129 -4.819 -1.422"}}, {"species": "Ni(CO)3", "name": "tricarbonylnickel", "formula": "C3NiO3", "spin": "singlet", "starts_relaxed": {"by the learned potential": 16, "by DFT, until clearly higher": 3}, "in_PBE0-D3(BJ)": {"bonds_to_the_centre": [{"ligand": "CO", "count": 3, "distances_Å": {"Ni–C": 1.783}, "bond_order": 0.69, "relaxed_force_constant_N_per_m": 247, "ligand's_intrinsic_charge_e": -0.16}], "angles_degrees": {"C–Ni–C": [120]}, "centre's_charge_e": {"intrinsic": 0.48, "Bader": 0.46}, "dipole_moment_D": 0.0, "highest_filled_level_eV": -7.44, "orbital_gap_eV": 4.66, "zero_point_energy_kJ_per_mol": 62.2, "entropy_at_298_K_J_per_mol_K": 357, "strongest_harmonic_infrared_bands_[cm⁻¹,km/mol]": [[485, 182], [516, 21], [2128, 2682]], "atoms_Å": "Ni 0.000 0.000 0.000; C 0.819 -1.039 -1.196; O 1.339 -1.700 -1.957; C 0.043 1.773 -0.182; O 0.070 2.902 -0.297; C -0.860 -0.735 1.378; O -1.407 -1.203 2.255"}}, {"species": "MeCN", "name": "acetonitrile", "formula": "C2H3N", "smiles": "CC#N", "spin": "singlet"}], "notes_on_the_results": {"doubts": ["ωB97M-V's reaction energy is 26 kJ/mol below CCSD(T)'s 80 (both electronic), so the main value is unsure."]}, "run_times": ["search over shapes, conformers and spins, with the learned potential OrbMol-v2, 3 runs (6 to 13 atoms): 12 to 60 s each on 4 vCPUs (AMD EPYC, Intel Xeon).", "PBE0-D3(BJ) relaxations and vibrations, in the DFT code (13 atoms): 281 s on 8 vCPUs (AMD EPYC).", "single points in four functionals, with PBE0's charges and bond orders, in the DFT code, 2 runs (13 atoms): 99 to 105 s each on 8 vCPUs (AMD EPYC).", "PBE0-D3(BJ) relaxations and vibrations, in the DFT code, 2 runs (6 to 7 atoms): 22 to 258 s each on 4 vCPUs (AMD EPYC).", "single points in four functionals, with PBE0's charges and bond orders, in the DFT code, 4 runs (6 to 7 atoms): 14 to 88 s each on 4 vCPUs (AMD EPYC, Intel Xeon).", "CCSD(T) in a triple-zeta basis, and MP2 in a quadruple-zeta one, in the DFT code (13 atoms): 466 s on 16 vCPUs (AMD EPYC).", "CCSD(T) in a triple-zeta basis, and MP2 in a quadruple-zeta one, in the DFT code (7 atoms): 88 s on 8 vCPUs (AMD EPYC).", "CCSD(T) in a triple-zeta basis, and MP2 in a quadruple-zeta one, in the DFT code (6 atoms): 6 s on 4 vCPUs (AMD EPYC).", "PBE0-D3(BJ) single points of the two unrelaxed fragments, in the DFT code (7 atoms): 9 s on 4 vCPUs (AMD EPYC).", "ωB97M-V relaxation and vibrations, in the DFT code (13 atoms): 274 s on 16 vCPUs (Intel Xeon).", "ωB97M-V relaxation and vibrations, in the DFT code (7 atoms): 781 s on 8 vCPUs (Intel Xeon).", "ωB97M-V relaxation and vibrations, in the DFT code (6 atoms): 50 s on 4 vCPUs (Intel Xeon)."]}